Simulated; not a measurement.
{"formula": "Rb2GaPuCl6", "space_group": "P2_1/c", "property": "Bader charges", "method": {"name": "r²SCAN+U (U = 1 eV on Pu), with Bader's analysis of the density", "program": "our DFT code", "known_error": "In our tests on over 100 crystals, our DFT code's and VASP's mean charges of an element differed by 0.01 e in the median, and by about 0.3 e at most, in perchlorates, where our DFT code's match a calculation with all the electrons."}, "notes": ["A Bader charge is not an oxidation state: in a salt it's usually smaller, and in an alloy it also counts how the atoms share the space.", "Our own script averages the atoms' charges, and gives any maximum of the density on a bond between two like atoms of a non-metal or metalloid to those atoms.", "The values leave out spin–orbit coupling.", "The remaining notes are on the crystal's structure and ground state.", "With spin–orbit coupling a gap in r²SCAN+U is usually too narrow, so it needn't be nearer the real one than the gap without.", "r²SCAN+U can choose the wrong magnetic order, or give one to a crystal that really has none."], "caution": "The crystal's structure or ground state is in some doubt; see the notes after the results.", "structure": {"cell": {"a": 7.518, "b": 8.045, "c": 13.033, "beta": 123.79}, "sites": [["Rb", "4e", 0.2212, 0.0749, 0.7484], ["Ga", "2a", 0, 0, 0], ["Pu", "2d", 0.5, 0, 0.5], ["Cl", "4e", 0.1572, 0.1841, 0.4523], ["Cl", "4e", 0.2654, 0.7123, 0.4462], ["Cl", "4e", 0.3634, 0.0325, 0.2593]], "relaxed_in": "r²SCAN+U (U = 1 eV on Pu)", "starting_structure": "a calculated one from the Alexandria database"}, "values": {"mean_charges_e": {"Rb": 0.88, "Ga": 0.77, "Pu": 2.05, "Cl": -0.76}, "mean_basin_volumes_Å3": {"Rb": 29.3, "Ga": 23.8, "Pu": 20.4, "Cl": 36.3}}, "ground_state": {"method": "r²SCAN+U", "program": "our DFT code", "energy_above_hull_meV_per_atom": 77, "magnetic_order": "ferromagnetic", "kind_of_order_is_decided_in_this_method": false}, "notes_on_the_results": {"notes": ["The basins leave out 2% of the cell, where the density is under 0.001 electrons per bohr³.", "The remaining notes are on the crystal's structure and ground state.", "The ground state's moments on plutonium are the spins alone, without the orbital moments that spin–orbit coupling brings. The real moments on plutonium, and their order, may be quite different, or they may vanish.", "The magnetic order is undecided, since the lowest states are too close to rank with confidence. The spins lie 7.5 Å or more apart and hardly couple, so they would be paramagnetic at all but the lowest temperatures."]}, "run_times": {"this_property": ["Our DFT code, r²SCAN+U single point with Bader charges (20 atoms, 75 k-points, spin-polarised): 78 s on 16 vCPUs (Intel Xeon)."]}}